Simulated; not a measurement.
{"formula": "ScHfCo2Al4", "space_group": "Amm2", "property": "a calculation that gave no result", "of": {"calculation": "a core-hole calculation", "settings": {"element": "Sc", "functional": "hse06"}}, "method": {"name": "a core-hole calculation in HSE06, for the crystal as relaxed in r²SCAN", "program": "dft"}, "notes": ["The remaining notes are on the crystal's structure and ground state.", "r²SCAN puts the magnetic metals Cr, Fe and Co too low in energy beside many of their compounds, so one that has been made can seem unstable, most of all where that element is among its competing phases."], "structure": {"cell": {"a": 6.703, "b": 3.953, "c": 9.336}, "sites": [["Sc", "2a", 0, 0, 0], ["Hf", "2b", 0.5, 0, 0.1324], ["Co", "2a", 0, 0, 0.276], ["Co", "2b", 0.5, 0, 0.8557], ["Al", "4c", 0.198, 0, 0.7156], ["Al", "4c", 0.3027, 0, 0.4176]], "relaxed_in": "r²SCAN", "starting_structure": "a calculated one from the Open Quantum Materials Database"}, "ground_state": {"method": "r²SCAN", "program": "dft", "energy_above_hull_meV_per_atom": 33, "magnetic_order": "none"}, "notes_on_the_results": {"notes": ["The DFT code gave no binding energy, since with the hole the supercell's moments or occupations changed by more than it allows for a hole."]}, "run_times": {"this_calculation": ["HSE06 single point (8 atoms, 192 k-points): 53 s on 16 vCPUs (Intel Xeon).", "HSE06 ΔSCF core-level binding energy from a ground state and a spin-polarised core-hole run, with its final state rejected (48 atoms, 32 k-points): 4.6 h on 32 vCPUs (Intel Xeon).", "Together these used 147 vCPU-hours."]}}